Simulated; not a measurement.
{"formula": "Ni4PdPt3", "space_group": "P4mm", "property": "band gap", "method": {"name": "HSE06, without phonons or spin–orbit coupling", "program": "dft", "known_error": "In our tests HSE06 closed several narrow gaps, of up to 0.3 eV, and an optical one of 0.75 eV. A zero can also be false where the real crystal has a lower symmetry."}, "notes": ["The remaining notes are on the crystal's structure and ground state.", "r²SCAN can give a metal moments that are too large, or that the real one lacks, and can choose the wrong order."], "values": {"band_gap_eV": 0.0}, "structure": {"cell": {"a": 2.707, "c": 14.228}, "sites": [["Ni", "1a", 0, 0, 0], ["Ni", "1a", 0, 0, 0.2519], ["Ni", "1a", 0, 0, 0.5039], ["Ni", "1b", 0.5, 0.5, 0.6069], ["Pd", "1a", 0, 0, 0.7307], ["Pt", "1b", 0.5, 0.5, 0.1259], ["Pt", "1b", 0.5, 0.5, 0.3775], ["Pt", "1b", 0.5, 0.5, 0.8767]], "relaxed_in": "r²SCAN", "starting_structure": "a calculated one, made by putting other elements into a structure from the Materials Project or the Crystallography Open Database and relaxing it with the learned potential PET-OMat"}, "ground_state": {"method": "r²SCAN", "program": "dft", "energy_above_hull_meV_per_atom": 24, "band_gap_eV": 0.0, "band_gap_with_spin_orbit_eV": 0.0, "magnetic_order": "ferromagnetic"}, "notes_on_the_results": {"notes": ["Neither spin has a gap at the Fermi level in HSE06."]}, "run_times": {"this_property": ["HSE06 single point with band energies (8 atoms, 162 k-points, bands at 11 k-points, spin-polarised): 7.7 min on 16 vCPUs (AMD EPYC).", "HSE06 single point (8 atoms, 162 k-points, spin-polarised): 3.1 min on 16 vCPUs (AMD EPYC).", "Together these used 2.9 vCPU-hours."]}}